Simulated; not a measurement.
{"title": "On fluorinated α-Al₂O₃(0001), with 10.2 F per nm², one Al atom takes 1 N₂H₄", "sort": "ligand addition", "process": "A model of a step in thermal atomic layer etching. Materials and reagents are varied systematically, so this pair needn't be a known or workable etch.", "surface": "fluorinated α-Al₂O₃(0001), with 10.2 F per nm². The reacting atom is one of the top Al atoms, chosen for its bonds to F. As prepared it has 2 O and 2 F as neighbours, of which 1 F is terminal. But the starting surface here is a rebuilt form that a search found, 0.97 eV below the prepared one in r²SCAN+rVV10, in which the Al atom has moved 5.5 Å and has 3 F and 3 O as neighbours.", "notation": "Each energy is that of its equation's right side less the left, so it's negative where energy is released. What isn't in square brackets is a gas.", "series": [{"series": "On fluorides and fluorinated surfaces, a metal atom takes 1 N₂H₄", "what_changes": "the surface", "here": "fluorinated α-Al₂O₃(0001), with 10.2 F per nm²"}, {"series": "On fluorinated α-Al₂O₃(0001), with 10.2 F per nm², one Al atom takes 1 of a neutral base", "what_changes": "the ligand", "here": "N₂H₄"}, {"series": "On fluorinated α-Al₂O₃(0001), with 10.2 F per nm², one Al atom takes one N₂H₄ after another", "what_changes": "their number", "here": 1}], "method": {"slab": "The slab was cut from the bulk crystal, with 4 Al–O₃–Al layers, of which the lowest is held. Some of the top layer's O were each exchanged for two F, at places that were sought with the learned potential PET-MAD and ranked in r²SCAN+rVV10. Its back has the same ending, which is held too. For this record DFT relaxed all but the 42 held atoms of the slab's 154 (Al₅₆O₇₀F₂₈), in a periodic cell of 12.58 by 12.58 Å at 120° (1.37 nm²) that is 30 Å high.", "dft": "Plane-wave PAW DFT in our DFT code, with a cutoff of 570 eV (around which the plane waves fade out), the Γ point alone, Gaussian smearing of 0.02 eV and a dipole correction. Each gas is one molecule in a box, at the same cutoff. Structures were converged on r²SCAN+rVV10's own forces, to 0.03 eV/Å unless a doubt says otherwise, by our optimiser, in which a learned potential only chooses the next point. Each energy is then a single point with a search for lower electronic states, magnetic ones included. The values in HSE06-D3(BJ), rev-vdW-DF2, RPBE and ωB97M-V are such single points on r²SCAN+rVV10's structures, and not those methods' own minima or saddles. RPBE has no dispersion term, so can put a state that dispersion binds, as it does a large adsorbed molecule, far too high.", "search": "Each changed surface was searched with the potential PET-MAD-S 1.6, learned from r²SCAN without spin, with D3(BJ) added, in 528 to 672 relaxations from random starts, short hot dynamics, ligands placed anew and hops of anions. Only forms in which every ligand is whole and bonded to the reacting atom, and no other metal atom has moved by over 1.6 Å, were counted. Those counts include a deeper search, from new starts and with more moves of anions, for the starting surface, the surface with 1 N₂H₄ on its Al atom and the surface without its Al atom and 3 F. The prepared surface stays the start unless DFT puts another form over 0.1 eV lower. A further search began from a form of the state before that DFT had relaxed. The vacancy was also searched without the limit on moves, which found nothing over 0.1 eV below the given form. More starts were then made from these states' forms and their relatives' (with other ligands, or more or fewer, on this slab or a like one), and most were first relaxed and ranked with a second learned potential. Such a start led DFT to the given form of [the starting surface] and [the surface without its Al atom and 3 F]. This record's counts and times leave out that ranking, and the starts that weren't kept. Molecules' shapes and spins were searched with the learned potential OrbMol-v2. DFT relaxed the lowest one or few of each, and its own lowest is given. A lower form may exist."}, "known_errors": ["This sort of step hasn't been checked against measurements on surfaces.", "A search with twice the effort and another seed led DFT to a form of one of the changed surfaces over 0.1 eV lower in 11 of 46 repeated cases (by up to 1.33 eV). Those repeats were made without any deeper search. On halides, slabs with 1.5 to 2.1 times the atoms changed 12 cases' energies by 0.076 eV on average (2.1% of their mean size), and by at most 0.22. VASP, on the same structures and where it found the same total moments, changed 26 cases' energies by 0.035 eV on average (1.3% of their mean size), and by at most 0.18. A finer k-mesh changed 24 cases' energies by 0.007 eV on average (0.2% of their mean size), and by at most 0.08.", "With two or more ligands on the atom, one search alone can miss a far lower form. ", "Molecules and crystals passed our check of the changes between like cases, against measured or tabulated enthalpies, which include the vibrations that these energies lack. r²SCAN+rVV10's mean errors, with their shares of the enthalpies' mean size, were 0.17 eV (5%) for 19 sublimations of halides, 0.10 eV (9%) for 13 gaseous dimers and adducts, 0.31 eV (33%) for 9 gas reactions that each exchange two to four F for Cl (half of it from InF₃ alone) and 0.33 eV (35%) for 4 reactions that form gaseous acetylacetonates. In the first two groups its values mostly lie above the enthalpies. On r²SCAN+rVV10's structures the four shares were 4, 8, 50 and 52% in HSE06-D3(BJ); 11, 10, 39 and 46% in rev-vdW-DF2; 43, 42, 41 and 53% in RPBE; 4, 5, 35 and 24% in ωB97M-V.", "Energies are electronic ones, extrapolated to no smearing, with no zero-point, thermal or entropy terms and no spin–orbit coupling. They hold for this slab and coverage, and the slab's size wasn't varied for this case.", "These are differences between minima. No barrier was calculated, nor any decomposition of the ligands, and each gas is the one written molecule, though some would condense or form larger ones."], "values": [{"quantity": "energy to take up the last ligand", "definition": "[the starting surface] + N₂H₄ → [the surface with 1 N₂H₄ on its Al atom]", "eV": {"r²SCAN+rVV10": -2.52, "HSE06-D3(BJ)": -2.48, "rev-vdW-DF2": -2.32, "RPBE": -1.64, "ωB97M-V": -2.43}, "agreement": "The 4 methods with dispersion agree on the sign, and span 0.20 eV, or 8% of r²SCAN+rVV10's value. RPBE, without dispersion, has the same sign as r²SCAN+rVV10."}, {"quantity": "energy for the atom to leave with its ligands", "definition": "[the surface with 1 N₂H₄ on its Al atom] → [the surface without its Al atom and 3 F] + AlF₃(N₂H₄)", "eV": {"r²SCAN+rVV10": 5.05, "HSE06-D3(BJ)": 4.96, "rev-vdW-DF2": 4.49, "RPBE": 3.05, "ωB97M-V": 4.92}, "agreement": "The 4 methods with dispersion agree on the sign, and span 0.56 eV, or 11% of r²SCAN+rVV10's value. RPBE, without dispersion, has the same sign as r²SCAN+rVV10."}, {"quantity": "energy for the atom to leave as its plain halide", "definition": "[the starting surface] → [the surface without its Al atom and 3 F] + AlF₃", "eV": {"r²SCAN+rVV10": 4.46, "HSE06-D3(BJ)": 4.29, "rev-vdW-DF2": 3.89, "RPBE": 2.86, "ωB97M-V": 4.3}, "agreement": "The 4 methods with dispersion agree on the sign, and span 0.57 eV, or 13% of r²SCAN+rVV10's value. RPBE, without dispersion, has the same sign as r²SCAN+rVV10."}, {"quantity": "energy of the whole removal from this site", "definition": "[the starting surface] + N₂H₄ → [the surface without its Al atom and 3 F] + AlF₃(N₂H₄)", "eV": {"r²SCAN+rVV10": 2.53, "HSE06-D3(BJ)": 2.48, "rev-vdW-DF2": 2.17, "RPBE": 1.4, "ωB97M-V": 2.49}, "agreement": "The 4 methods with dispersion agree on the sign, and span 0.36 eV, or 14% of r²SCAN+rVV10's value. RPBE, without dispersion, has the same sign as r²SCAN+rVV10."}], "notes": ["With 1 N₂H₄, 1 of the surface's own F has gone to a new site, and that state's energy includes this, on which the methods can differ much."], "states": {"about": "All of these are r²SCAN+rVV10's, unless a key names another method. An atom's number is its place in the cell, and a bonded neighbour is any atom within about 1.3 times the sum of the covalent radii. A slab's gap and edges are those of the whole thin slab at its k-points, surface states and underside included, so they aren't the material's own. Where a molecule has no bound empty level, its LUMO is a state of its box. The dipole is the whole cell's, and is positive where its positive end is on top. Numbers differ from state to state. Positions are those of the reacting atom, its ligands and their bonded neighbours, or of the atoms around a vacancy, with the vacuum along +z.", "each": [{"state": "the starting surface", "formula": "Al₅₆O₇₀F₂₈", "other_starts_relaxed_by_dft_lie_higher_by_eV": [0.2, 0.27, 0.4, 0.97], "bonded_neighbours_Å": {"Al144": "F136 1.73, F149 1.85, F150 1.91, O127 1.89, O125 1.92, O121 1.93"}, "bonds_that_tie_it_to_the_surface_Å": {"Al144": [1.73, 1.85, 1.89, 1.91, 1.92, 1.93]}, "bader_charges_e": {"Al144": 2.62}, "gap_eV": {"r²SCAN+rVV10": 5.84, "HSE06-D3(BJ)": 6.89}, "band_edges_from_the_vacuum_eV": {"r²SCAN+rVV10": {"highest_filled": -8.89, "lowest_empty": -3.05}, "HSE06-D3(BJ)": {"highest_filled": -9.8, "lowest_empty": -2.9}}, "dipole_e_Å": 0.89, "positions_Å": "O121 10.51 3.51 14.92; O125 9.64 1.13 14.73; O127 12.09 1.51 14.76; F136 9.49 2.67 16.96; Al144 10.77 1.96 16.04; F149 10.54 0.27 16.77; F150 12.40 2.51 16.88"}, {"state": "the surface with 1 N₂H₄ on its Al atom", "formula": "Al₅₆N₂H₄O₇₀F₂₈", "other_starts_relaxed_by_dft_lie_higher_by_eV": [0.29, 0.43, 0.5, 1.62, 1.72, 1.91, 1.92], "bonded_neighbours_Å": {"Al144": "F153 1.76, F152 1.91, O127 1.83, O125 1.90, O121 1.93, N155 2.03"}, "bonds_that_tie_it_to_the_surface_Å": {"Al144": [1.76, 1.83, 1.9, 1.91, 1.93]}, "ligands'_bonds_to_metal_atoms_Å": ["N₂H₄: N155–Al144 2.03, N156–Al145 2.09"], "rise_from_its_starting_place_Å": 0.0, "bader_charges_e": {"Al144": 2.6, "N155": -0.9, "sum over the ligands": 0.06}, "gap_eV": {"r²SCAN+rVV10": 6.23, "HSE06-D3(BJ)": 7.2}, "band_edges_from_the_vacuum_eV": {"r²SCAN+rVV10": {"highest_filled": -8.05, "lowest_empty": -1.82}, "HSE06-D3(BJ)": {"highest_filled": -8.94, "lowest_empty": -1.74}}, "dipole_e_Å": 1.6, "positions_Å": "O121 10.55 3.48 14.91; O125 9.66 1.12 14.70; O127 12.18 1.39 15.03; Al144 10.75 1.93 16.04; Al145 13.83 1.26 15.87; F152 10.40 0.21 16.80; F153 9.34 2.57 16.87; N155 11.99 2.58 17.51; N156 13.30 2.95 16.99; H157 12.17 1.78 18.12; H158 11.59 3.33 18.07; H159 13.93 3.15 17.76; H160 13.20 3.78 16.41"}, {"state": "N₂H₄", "formula": "N₂H₄", "other_starts_relaxed_by_dft_lie_higher_by_eV": [0.12], "bader_charges_e": {"N1": -0.69}}, {"state": "the surface without its Al atom and 3 F", "formula": "Al₅₅O₇₀F₂₅", "other_starts_relaxed_by_dft_lie_higher_by_eV": [0.55, 0.56, 0.66, 0.76, 0.76, 0.93], "bonded_neighbours_Å": {"O125": "Al143 1.69, Al119 1.81, Al106 1.92", "O127": "Al144 1.74, Al113 1.78, Al106 1.87", "O121": "Al141 1.74, Al117 1.78, Al106 1.86", "Al141": "F147 1.64, F134 1.88, O133 1.74, O121 1.74", "Al143": "O125 1.69, O120 1.70, O129 1.71", "F148": "Al144 1.64", "Al119": "O133 1.77, O125 1.81, O88 1.90, O101 1.94, O98 2.00, F136 1.81", "F136": "Al119 1.81, Al110 1.83"}, "gap_eV": {"r²SCAN+rVV10": 5.66, "HSE06-D3(BJ)": 6.65}, "dipole_e_Å": 0.97, "positions_Å": "Al119 8.04 1.61 13.92; O121 10.47 3.60 14.77; O125 9.54 1.13 14.81; O127 12.18 1.55 14.78; F136 6.96 0.37 14.67; Al141 8.96 3.99 15.53; Al143 9.84 -0.53 15.00; F148 13.44 2.67 17.14"}, {"state": "AlF₃(N₂H₄)", "formula": "AlN₂H₄F₃", "bonded_neighbours_Å": {"Al1": "F3 1.65, F2 1.66, F4 1.66, N5 1.97"}, "bader_charges_e": {"Al1": 2.6, "F2": -0.88, "F3": -0.88, "F4": -0.88, "N5": -0.9}, "homo_lumo_gap_eV": {"r²SCAN+rVV10": 6.58, "HSE06-D3(BJ)": 7.17}, "positions_Å": "Al1 7.82 8.70 9.10; F2 6.55 9.11 8.12; F3 7.47 8.17 10.62; F4 9.18 9.63 8.91; N5 8.43 7.10 8.13; N6 8.78 7.45 6.74; H7 7.74 6.36 8.06; H8 9.26 6.66 8.52; H9 7.94 7.91 6.38; H10 9.45 8.21 6.84"}, {"state": "AlF₃", "formula": "AlF₃", "bonded_neighbours_Å": {"Al1": "F4 1.63, F3 1.63, F2 1.63"}, "bader_charges_e": {"Al1": 2.6, "F4": -0.87}}]}, "run_times": ["r²SCAN+rVV10 relaxation in our DFT code, with the learned potential PET-MAD choosing the steps, 28 runs (150 to 160 atoms): 70 to 509 s each on 16 vCPUs (AMD EPYC, AMD EPYC 9755, Intel Xeon, Intel Xeon 6975P-C).", "r²SCAN+rVV10 single point in our DFT code, with a search for lower electronic states, 27 runs (150 to 160 atoms): 54 to 229 s each on 16 vCPUs (AMD EPYC, AMD EPYC 9755, Intel Xeon, Intel Xeon 6975P-C).", "search for low forms with the learned potential PET-MAD and D3(BJ), 9 runs (150 to 160 atoms): 1,012 to 7,473 s each on 16 vCPUs (AMD EPYC).", "search for low forms with the learned potential PET-MAD and D3(BJ), 2 runs (154 atoms): 2,964 to 3,187 s each on 32 vCPUs (AMD EPYC, Intel Xeon).", "rev-vdW-DF2 single point in our DFT code, with a search for lower electronic states, 4 runs (150 to 160 atoms): 95 to 110 s each on 16 vCPUs (AMD EPYC 9755).", "RPBE single point in our DFT code, with a search for lower electronic states, 4 runs (150 to 160 atoms): 62 to 107 s each on 16 vCPUs (AMD EPYC 9755, Intel Xeon).", "HSE06-D3(BJ) single point in our DFT code, with a search for lower electronic states, 3 runs (150 to 154 atoms): 13 to 21 s each on one H100.", "ωB97M-V single point in our DFT code, with a search for lower electronic states, 3 runs (150 to 154 atoms): 32 to 36 s each on one H100.", "HSE06-D3(BJ) single point in our DFT code, with a search for lower electronic states (160 atoms): 294 s on 16 vCPUs (AMD EPYC).", "ωB97M-V single point in our DFT code, with a search for lower electronic states (160 atoms): 891 s on 16 vCPUs (Intel Xeon).", "search for a molecule's low forms with the learned potential OrbMol-v2, 3 runs (4 to 10 atoms): 16 to 21 s each on 8 vCPUs (AMD EPYC, Intel Xeon).", "r²SCAN+rVV10 relaxation of a molecule in our DFT code, with the learned potential OrbMol-v2 choosing the steps, 4 runs (4 to 10 atoms): 13 to 35 s each on 16 vCPUs (AMD EPYC).", "r²SCAN+rVV10 single point of a molecule in our DFT code, with a search for lower electronic states, 4 runs (4 to 10 atoms): 27 to 90 s each on 8 vCPUs (AMD EPYC, Intel Xeon).", "rev-vdW-DF2 single point of a molecule in our DFT code, with a search for lower electronic states, 3 runs (4 to 10 atoms): 18 to 45 s each on 8 vCPUs (AMD EPYC).", "RPBE single point of a molecule in our DFT code, with a search for lower electronic states, 3 runs (4 to 10 atoms): 10 to 32 s each on 8 vCPUs (AMD EPYC, Intel Xeon).", "HSE06-D3(BJ) single point of a molecule in our DFT code, with a search for lower electronic states, 2 runs (4 to 6 atoms): 20 to 21 s each on 8 vCPUs (AMD EPYC).", "ωB97M-V single point of a molecule in our DFT code, with a search for lower electronic states, 2 runs (4 to 6 atoms): 63 to 74 s each on 8 vCPUs (AMD EPYC).", "HSE06-D3(BJ) single point of a molecule in our DFT code, with a search for lower electronic states (10 atoms): 10 s on one H100.", "ωB97M-V single point of a molecule in our DFT code, with a search for lower electronic states (10 atoms): 17 s on one H100."]}